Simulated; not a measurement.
{"formula": "Kr", "space_group": "P6_3/mmc", "property": "spin–orbit splittings at the band edges", "method": {"name": "r²SCAN with spin–orbit coupling", "program": "dft", "known_error": "In our tests on 11 semiconductors with no atom heavier than tellurium, r²SCAN's split-off energies were typically 5% under the measured ones (in Carrier and Wei, arXiv:cond-mat/0403409), while its gaps are usually too narrow, and its spin splittings have had only one test against measurement (Sakano et al., arXiv:1205.3005)."}, "notes": ["The bands, and so the gap, were made self-consistent with spin–orbit coupling, with no atom moved.", "The crystal has an inversion, which with time reversal keeps every level twofold, so no band's spins are split.", "The remaining notes are on the crystal's structure and ground state.", "In a crystal of molecules, the gap in r²SCAN+rVV10 was typically 35 to 45% narrower than by G₀W₀ in our tests."], "caution": "Some of these results are doubtful; see the notes after them.", "structure": {"cell": {"a": 3.944, "c": 6.439}, "sites": [["Kr", "2c", "1/3", "2/3", 0.25]], "relaxed_in": "r²SCAN+rVV10", "starting_structure": "a measured one from the Crystallography Open Database"}, "values": {"r²SCAN_gap_without_the_coupling_eV": 8.07, "r²SCAN_gap_with_the_coupling_eV": 7.84, "valence_top_at": "Γ", "conduction_bottom_at": "Γ", "valence_spin_splitting_meV": 0, "valence_spin_splitting_coefficient_α_eV_Å": 0, "conduction_spin_splitting_meV": 0, "conduction_spin_splitting_coefficient_α_eV_Å": 0}, "measured": ["Measured on Kr (solid, Fm-3m): band gap 11.7 eV (from Wannier series limit, n=2 and 3 lines, optical exciton series).", "Measured on Kr (Fm-3m): band gap 11.6 eV (exciton series limit in absorption and reflection).", "Measured on Kr (solid): band gap 11.6 eV (ionization to conduction band bottom)."], "ground_state": {"method": "r²SCAN+rVV10", "program": "dft", "energy_above_hull_meV_per_atom": 0, "magnetic_order": "none"}, "notes_on_the_results": {"notes": ["Without the coupling, the valence edge at Γ has three levels within 2.1 meV. With it, the second pair of levels there lies 1.5 meV lower than the first, and the third 194 meV lower. The closest fit to one threefold level has a split-off energy of 193 meV. That doesn't count as a value, since without the coupling another level lies only 187 meV beyond them, and may be among those pairs.", "Without the coupling, the conduction edge isn't a threefold level that lies clear of the other bands, so it gets no split-off energy."]}, "run_times": {"this_property": ["r²SCAN single point, 2 runs (2 atoms): 5 s (144 k-points) and 6 s (600 k-points) on 4 vCPUs (Intel Xeon).", "r²SCAN single point with band energies, 2 runs (2 atoms, 144 k-points): 4 s (bands at 88 k-points) and 4 s (bands at 3 k-points) on 4 vCPUs (Intel Xeon).", "r²SCAN+SOC single point with band energies (2 atoms, 144 k-points, with a search for the band edges over many further k-points): 9 s on 4 vCPUs (Intel Xeon).", "Together these used 1.9 vCPU-minutes."]}}